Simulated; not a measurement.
{"material": "HfO2 with Ba on 6.25% of the cation sites and W on 6.25% of the cation sites, stress-free", "wanted": "its permittivity, stiffness and piezoelectric constants", "series": ["Fluorite oxides with 2 Ba on cation sites and 2 W on cation sites, in a cell of 32 formula units, stress-free: the host changes", "HfO2 with 2 X on cation sites and 2 W on cation sites, in a cell of 32 formula units, stress-free: the element X changes", "HfO2 with n Ba on cation sites and n W on cation sites, in a cell of 32 formula units, stress-free: the number n changes"], "method": "Plane-wave PAW DFT in our DFT code, at 0 K, in a neutral periodic cell of 32 formula units, Hf28Ba2W2O64, with a smooth cutoff centred at 570 eV (510 in HSE06). Structures were searched with the learned potential PET-MAD, and relaxed on the forces of r²SCAN+rVV10. The cations are in one fixed quasi-random arrangement. The search for the tetragonal phase leans against forms in which Hf and Zr lose their eighth bond, so such a form can lie lower. The cell's edges are relaxed and its angles held, but for the monoclinic one. Values in r²SCAN, PBEsol, LDA and HSE06 are each relaxed again in that functional, on its own lattice. Gaps are between the last filled and the first empty level on four k-points that include Γ, after a search for lower electronic states. Optical permittivities and Born charges are by perturbation theory, on k-points that our DFT code refines. The ions' harmonic response, the stiffness and the Berry phases are by finite differences on the k-point (¼, ¼, ¼), and in HSE06 on those four points.", "definitions": "Permittivities are relative and at fixed strain, stiffnesses are at fixed field, and piezoelectric constants are the proper ones. All are those of one domain, with no part from moving walls, hopping defects or a change of phase. Axes 1, 2 and 3 are x, y and z, which lie along or near each cell's a, b and c. In the polar phase a is the long axis, and c points along the polarisation as counted from the fluorite structure. The tetragonal phase has a cell like the fluorite's, and its fourfold axis is that of its largest shift, which is usually a. d33f is along c, with the plane across it clamped. A mean is a third of the trace. The effective polar frequency is that at which one vibration with all the Born charges' strength would give the ions' part of the permittivity. The shifts are means along axis 3, for a field or a strain along it, and linearity is tested only there. Coordinations are Hoppe's effective ones.", "known_errors": ["Mean errors of r²SCAN+rVV10 against measurements at room temperature, with marks that were set beforehand: monoclinic and polar fluorites' static permittivity, 17% on 4 values (mark 25%); bulk yttria-stabilised zirconia's static permittivity, 21% on 4 values (mark 20%) and 44% on 1 change with doping, which misses; doped tetragonal and cubic films' static permittivity, 41% on 6 values (mark 25%), which misses; yttria-stabilised zirconia's optical permittivity, 9% on 1 value (mark 10%).", "For HfO2 and its alloys alone, the sizes were off by these amounts: static permittivity −31 to +145% (8 values).", "For ZrO2 and its alloys alone, the sizes were off by these amounts: static permittivity −11 to +27% (6 values); optical permittivity +9% (1 value).", "Laboratories differ by up to about half on these permittivities. Stiffnesses, piezoelectric constants, strained films and uncompensated vacancies weren't checked against measurements.", "Against denser k-meshes, in one or two doped cells, the semilocal permittivities, stiffnesses and e33 moved by 0.2% at most, and the shears' e by under 2%, but the one k-point splits tetragonal HfO2's two equal principal values by up to 6%.", "In 16 polar cells VASP, along our DFT code's patterns of shifts, differed on average by 2.9% in the ions' part of ε33, 3.7% in e33 and 0.6% in C33.", "In 3 doped hafnias, the standard deviation between two or three quasi-random arrangements was 0 to 2% in the monoclinic phase's mean static permittivity, 1 to 5% in the polar one's, 18 to 39% in the tetragonal one's and 7 to 43% in e33.", "In 5 doped zirconias, the standard deviation between two or three quasi-random arrangements was 0 to 1% in the monoclinic phase's mean static permittivity, 1 to 10% in the polar one's, 2 to 7% in the tetragonal one's and 3 to 32% in e33."], "doubts": ["Some of these results are doubtful; see the notes after them."], "phases": {"polar orthorhombic (Pca2₁)": {"mean_static_permittivity": {"r²SCAN+rVV10": 25.8, "r²SCAN": 28.1, "PBEsol": 27.2, "LDA": 25.2, "HSE06": 28.2}, "static_permittivity_11_22_33": {"r²SCAN+rVV10": [22.0, 29.3, 26.1], "r²SCAN": [22.2, 31.9, 30.3], "PBEsol": [23.3, 31.4, 27.0], "LDA": [22.1, 28.9, 24.6], "HSE06": [21.3, 31.8, 31.4]}, "mean_optical_permittivity": {"r²SCAN+rVV10": 4.86, "r²SCAN": 4.78, "PBEsol": 5.3, "LDA": 5.34, "HSE06": 4.45}, "e33_C_per_m2": {"r²SCAN+rVV10": -1.89, "r²SCAN": -2.05, "PBEsol": -1.72, "LDA": -1.78, "HSE06": -2.26}, "e31_C_per_m2": {"r²SCAN+rVV10": -2.69, "r²SCAN": -3.6, "PBEsol": -2.5, "LDA": -1.87, "HSE06": -4.01}, "e32_C_per_m2": {"r²SCAN+rVV10": -1.62, "r²SCAN": -1.89, "PBEsol": -1.49, "LDA": -1.3, "HSE06": -1.9}, "e15_C_per_m2": {"r²SCAN+rVV10": -0.31, "r²SCAN": -0.56, "PBEsol": -0.28, "LDA": -0.18, "HSE06": -0.62}, "e24_C_per_m2": {"r²SCAN+rVV10": 0.63, "r²SCAN": 0.52, "PBEsol": 0.65, "LDA": 0.76, "HSE06": 0.38}, "d33_pm_per_V": {"r²SCAN+rVV10": -3.3, "r²SCAN": -3.1, "PBEsol": -2.9, "LDA": -3.8, "HSE06": -5.1}, "d31_pm_per_V": {"r²SCAN+rVV10": -7.8, "r²SCAN": -16.2, "PBEsol": -7.4, "LDA": -3.8, "HSE06": -24.8}, "d32_pm_per_V": {"r²SCAN+rVV10": -0.5, "r²SCAN": -0.6, "PBEsol": -0.5, "LDA": -0.3, "HSE06": 0.8}, "d15_pm_per_V": {"r²SCAN+rVV10": -3.8, "r²SCAN": -9.6, "PBEsol": -3.6, "LDA": -2.1, "HSE06": -13.2}, "d24_pm_per_V": {"r²SCAN+rVV10": 7.8, "r²SCAN": 7.8, "PBEsol": 8.7, "LDA": 9.5, "HSE06": 4.4}, "d33f_pm_per_V": {"r²SCAN+rVV10": -5.57, "r²SCAN": -6.16, "PBEsol": -5.16, "LDA": -5.27, "HSE06": -7.29}, "C11_C22_C33_GPa": {"r²SCAN+rVV10": [296, 361, 345], "r²SCAN": [211, 318, 339], "PBEsol": [290, 346, 337], "LDA": [348, 373, 348], "HSE06": [174, 314, 334]}, "C23_C13_C12_GPa": {"r²SCAN+rVV10": [129, 91, 123], "r²SCAN": [111, 62, 77], "PBEsol": [127, 95, 122], "LDA": [142, 118, 151], "HSE06": [105, 42, 64]}, "C44_C55_C66_GPa": {"r²SCAN+rVV10": [85, 76, 111], "r²SCAN": [76, 55, 87], "PBEsol": [79, 71, 105], "LDA": [85, 81, 117], "HSE06": [74, 46, 82]}, "Hill_bulk_and_shear_moduli_GPa": {"r²SCAN+rVV10": [186, 96], "r²SCAN": [146, 81], "PBEsol": [183, 91], "LDA": [210, 99], "HSE06": [126, 75]}, "gap_eV": {"r²SCAN+rVV10": 2.68, "r²SCAN": 2.83, "PBEsol": 2.36, "LDA": 2.28, "HSE06": 4.04}, "lattice_constants_A": {"r²SCAN+rVV10": [5.266, 5.078, 5.1], "r²SCAN": [5.326, 5.091, 5.121], "PBEsol": [5.262, 5.077, 5.099], "LDA": [5.209, 5.035, 5.053], "HSE06": [5.334, 5.092, 5.123]}, "what_explains_them_in_r²SCAN+rVV10": {"volume_per_cation_site_A3": 34.09, "density_g_per_cm3": 10.143, "by_element": {"Ba": {"coordination": 7.0, "bond_A": 2.498, "bader_charge_e": 1.54, "mean_born_charge_e": 2.92, "shift_against_O_pm_per_MV_per_cm": 1.02, "shift_against_O_pm_per_percent_of_strain": -2.94}, "Hf": {"coordination": 6.5, "bond_A": 2.13, "bader_charge_e": 2.73, "mean_born_charge_e": 5.25, "shift_against_O_pm_per_MV_per_cm": 0.91, "shift_against_O_pm_per_percent_of_strain": -1.23}, "W": {"coordination": 6.0, "bond_A": 1.959, "bader_charge_e": 3.12, "mean_born_charge_e": 6.59, "shift_against_O_pm_per_MV_per_cm": 0.82, "shift_against_O_pm_per_percent_of_strain": -1.48}, "O": {"coordination": 3.1, "bond_A": 2.114, "bader_charge_e": -1.34, "mean_born_charge_e": -2.59}}, "largest_shear_stress_that_the_held_shape_leaves_GPa": 0.9, "anions'_mean_polar_shift_A": 0.274, "effective_polar_frequency_per_cm": 274, "ions'_part_of_the_permittivity_33": {"linear": 21.3, "between fields of ±1 MV/cm": 21.3}, "with_the_ions_clamped": {"e33_C_per_m2": 0.61, "C33_GPa": 439}, "ions'_part_of_e33_C_per_m2": {"linear": -2.5, "between strains of ±0.5%": -2.5}}}, "tetragonal (P4₂/nmc)": {"mean_static_permittivity": {"r²SCAN+rVV10": 34.6, "r²SCAN": 34.1, "PBEsol": 37.2, "LDA": 38.4, "HSE06": 32.5}, "static_permittivity's_principal_values": {"r²SCAN+rVV10": [23.3, 35.8, 44.8], "r²SCAN": [23.0, 38.2, 41.2], "PBEsol": [24.8, 38.5, 48.3], "LDA": [24.5, 39.2, 51.6], "HSE06": [22.5, 36.2, 38.9]}, "mean_optical_permittivity": {"r²SCAN+rVV10": 4.81, "r²SCAN": 4.76, "PBEsol": 5.23, "LDA": 5.28, "HSE06": 4.45}, "Hill_bulk_and_shear_moduli_GPa": {"r²SCAN+rVV10": [202, 59]}, "gap_eV": {"r²SCAN+rVV10": 3.17, "r²SCAN": 3.25, "PBEsol": 2.82, "LDA": 2.76, "HSE06": 4.44}, "lattice_constants_A": {"r²SCAN+rVV10": [5.198, 5.14, 5.116], "r²SCAN": [5.226, 5.149, 5.135], "PBEsol": [5.192, 5.137, 5.114], "LDA": [5.138, 5.093, 5.07], "HSE06": [5.224, 5.148, 5.133]}, "share_of_Hf_and_Zr_with_eight_bonds_of_those_that_vacancies_allow": {"r²SCAN+rVV10": 0.5, "r²SCAN": 0.46, "PBEsol": 0.46, "LDA": 0.5, "HSE06": 0.46}, "what_explains_them_in_r²SCAN+rVV10": {"volume_per_cation_site_A3": 34.18, "density_g_per_cm3": 10.118, "by_element": {"Ba": {"coordination": 7.9, "bond_A": 2.56, "bader_charge_e": 1.55, "mean_born_charge_e": 2.87, "shift_against_O_pm_per_MV_per_cm": 1.46}, "Hf": {"coordination": 6.6, "bond_A": 2.135, "bader_charge_e": 2.73, "mean_born_charge_e": 5.26, "shift_against_O_pm_per_MV_per_cm": 1.31}, "W": {"coordination": 4.8, "bond_A": 1.867, "bader_charge_e": 3.09, "mean_born_charge_e": 6.32, "shift_against_O_pm_per_MV_per_cm": 0.56}, "O": {"coordination": 3.0, "bond_A": 2.111, "bader_charge_e": -1.34, "mean_born_charge_e": -2.59}}, "largest_shear_stress_that_the_held_shape_leaves_GPa": 0.6, "anions'_mean_tetragonal_shift_along_a_b_c_A": [0.25, 0.13, 0.08], "effective_polar_frequency_per_cm": 226, "ions'_part_of_the_permittivity_33": {"linear": 30.7, "between fields of ±1 MV/cm": 30.8}}}, "monoclinic (P2₁/c)": {"mean_static_permittivity": {"r²SCAN+rVV10": 21.9, "r²SCAN": 22.8, "PBEsol": 23.6, "LDA": 21.5, "HSE06": 22.1}, "static_permittivity's_principal_values": {"r²SCAN+rVV10": [17.7, 22.6, 25.2], "r²SCAN": [18.0, 22.6, 27.8], "PBEsol": [18.8, 24.2, 27.8], "LDA": [17.3, 21.3, 25.9], "HSE06": [17.3, 21.6, 27.5]}, "mean_optical_permittivity": {"r²SCAN+rVV10": 4.64, "r²SCAN": 4.6, "PBEsol": 5.06, "LDA": 5.19, "HSE06": 4.29}, "Hill_bulk_and_shear_moduli_GPa": {"r²SCAN+rVV10": [177, 71]}, "gap_eV": {"r²SCAN+rVV10": 2.86, "r²SCAN": 2.94, "PBEsol": 2.46, "LDA": 2.16, "HSE06": 4.15}, "lattice_constants_A": {"r²SCAN+rVV10": [5.387, 5.173, 5.166], "r²SCAN": [5.424, 5.195, 5.16], "PBEsol": [5.37, 5.17, 5.178], "LDA": [5.245, 5.098, 5.184], "HSE06": [5.435, 5.203, 5.15]}, "what_explains_them_in_r²SCAN+rVV10": {"angles_deg": [90.0, 90.0, 97.5], "volume_per_cation_site_A3": 35.68, "density_g_per_cm3": 9.692, "by_element": {"Ba": {"coordination": 6.5, "bond_A": 2.498, "bader_charge_e": 1.55, "mean_born_charge_e": 2.93, "shift_against_O_pm_per_MV_per_cm": 0.67}, "Hf": {"coordination": 6.3, "bond_A": 2.116, "bader_charge_e": 2.72, "mean_born_charge_e": 5.21, "shift_against_O_pm_per_MV_per_cm": 0.71}, "W": {"coordination": 5.5, "bond_A": 1.913, "bader_charge_e": 3.15, "mean_born_charge_e": 6.95, "shift_against_O_pm_per_MV_per_cm": 0.83}, "O": {"coordination": 3.0, "bond_A": 2.097, "bader_charge_e": -1.34, "mean_born_charge_e": -2.59}}, "largest_shear_stress_that_the_held_shape_leaves_GPa": 3.2, "effective_polar_frequency_per_cm": 298, "ions'_part_of_the_permittivity_33": {"linear": 17.9, "between fields of ±1 MV/cm": 18.0}}}}, "changes": {"from": "HfO2, stress-free", "the polar phase's mean static permittivity": {"r²SCAN+rVV10": 4.9, "r²SCAN": 6.5, "PBEsol": 4.9, "LDA": 4.1, "HSE06": 7.4, "methods_agree_on_the_sign": "yes"}, "the polar phase's e33, in C/m²": {"r²SCAN+rVV10": -0.49, "r²SCAN": -0.78, "PBEsol": -0.38, "LDA": -0.31, "HSE06": -0.96, "methods_agree_on_the_sign": "yes"}, "the polar phase's d33 with its plane clamped, in pm/V": {"r²SCAN+rVV10": -2.15, "r²SCAN": -3.06, "PBEsol": -1.74, "LDA": -1.63, "HSE06": -4.18, "methods_agree_on_the_sign": "yes"}, "the tetragonal phase's mean static permittivity": {"r²SCAN+rVV10": -45.0, "r²SCAN": -88.0, "PBEsol": -48.2, "LDA": -17.8, "HSE06": -48.8, "methods_agree_on_the_sign": "yes"}, "the monoclinic phase's mean static permittivity": {"r²SCAN+rVV10": 4.6, "r²SCAN": 5.2, "PBEsol": 5.4, "LDA": 4.0, "HSE06": 5.1, "methods_agree_on_the_sign": "yes"}}, "r²SCAN+rVV10_structure_of_the_polar_phase": {"cell_A": [[10.532, 0.0, 0.0], [0.0, 10.157, 0.0], [0.0, 0.0, 10.2]], "fractional_positions": {"Ba": "0.9938 0.0006 0.9980; 0.4952 0.5030 0.5044", "Hf": "0.9824 0.9913 0.4992; 0.0133 0.7536 0.7459; 0.0142 0.7571 0.2509; 0.9891 0.4915 0.9999; 0.9848 0.4906 0.4995; 0.0190 0.2572 0.7416; 0.0192 0.2615 0.2561; 0.7633 0.9883 0.7516; 0.7651 0.9899 0.2516; 0.7376 0.7599 0.0065; 0.7342 0.7662 0.5017; 0.7683 0.4933 0.2439; 0.7276 0.2594 0.0023; 0.7365 0.2492 0.4947; 0.4820 0.9902 0.0001; 0.4851 0.9933 0.5049; 0.5081 0.7640 0.7537; 0.5174 0.7621 0.2459; 0.4841 0.4946 0.9998; 0.5118 0.2546 0.7513; 0.2633 0.9876 0.7495; 0.2630 0.9885 0.2482; 0.2326 0.7504 0.9955; 0.2282 0.7616 0.4981; 0.2632 0.4876 0.7519; 0.2663 0.4943 0.2483; 0.2349 0.2590 0.0007; 0.2354 0.2559 0.5017", "W": "0.7688 0.4870 0.7514; 0.5117 0.2568 0.2509", "O": "0.8569 0.8340 0.8616; 0.8783 0.8557 0.6227; 0.8690 0.8594 0.3772; 0.8643 0.8377 0.1378; 0.9281 0.5736 0.8061; 0.8053 0.5815 0.5858; 0.9290 0.5907 0.3230; 0.8157 0.5842 0.0655; 0.8526 0.3600 0.8689; 0.8893 0.3570 0.6235; 0.8611 0.3607 0.3756; 0.8873 0.3579 0.1231; 0.9179 0.1002 0.7853; 0.8109 0.0855 0.5583; 0.9289 0.0964 0.3220; 0.7945 0.1032 0.0881; 0.6164 0.8805 0.8777; 0.6280 0.9218 0.6269; 0.6172 0.8919 0.3775; 0.6298 0.9005 0.1244; 0.6881 0.6292 0.8177; 0.5799 0.6975 0.5887; 0.6787 0.6504 0.3316; 0.5718 0.6609 0.0682; 0.6147 0.3958 0.8713; 0.6617 0.3765 0.6430; 0.6158 0.3703 0.3506; 0.6291 0.3933 0.1220; 0.6702 0.1480 0.8379; 0.5608 0.1708 0.5669; 0.6684 0.1522 0.3204; 0.5522 0.1677 0.0860; 0.3665 0.8581 0.8792; 0.3821 0.8599 0.6289; 0.3661 0.8637 0.3764; 0.3900 0.8568 0.1240; 0.4328 0.5939 0.8213; 0.2958 0.6079 0.5926; 0.4238 0.6000 0.2886; 0.3147 0.5833 0.0609; 0.3692 0.3590 0.8809; 0.3662 0.3372 0.6378; 0.3691 0.3365 0.3584; 0.3915 0.3514 0.1287; 0.4287 0.0896 0.8214; 0.3160 0.0850 0.5659; 0.4393 0.1014 0.3119; 0.3139 0.0855 0.0686; 0.1318 0.8717 0.8563; 0.1277 0.8949 0.6197; 0.1116 0.8957 0.3726; 0.1511 0.8702 0.1363; 0.1646 0.6372 0.8328; 0.0525 0.6641 0.5655; 0.1781 0.6549 0.3274; 0.0580 0.6619 0.0694; 0.1115 0.3821 0.8766; 0.1310 0.3981 0.6239; 0.1195 0.3937 0.3782; 0.1367 0.4132 0.1233; 0.1765 0.1499 0.8286; 0.0695 0.1612 0.5675; 0.1840 0.1532 0.3270; 0.0840 0.1867 0.0929"}}, "notes_on_the_results": {"doubts": ["The polar phase's softest strain has a modulus of 73 GPa in r²SCAN+rVV10, 51 GPa in r²SCAN, 68 GPa in PBEsol, 77 GPa in LDA and 42 GPa in HSE06, so the constants d that involve it are uncertain.", "In every method the tetragonal cell has distorted with the cell's own period, and only 46 to 50% of the Hf and Zr that could have eight bonds keep them. That can halve its permittivity."]}, "run_times": ["one phase's search with PET-MAD, and its r²SCAN+rVV10 relaxations in our DFT code, 6 runs (96 atoms): 254 to 1,367 s each on 8 vCPUs (AMD EPYC, Intel Xeon).", "r²SCAN+rVV10 relaxations and responses to fields and strains, for 3 phases, in our DFT code (96 atoms): 3,660 s on 16 vCPUs (AMD EPYC).", "the phases relaxed again in r²SCAN, in our DFT code, with steps from PET-MAD (96 atoms): 919 s on 8 vCPUs (Intel Xeon).", "r²SCAN relaxations and responses to fields and strains, for 3 phases, in our DFT code (96 atoms): 2,122 s on 16 vCPUs (AMD EPYC).", "the phases relaxed again in PBEsol, in our DFT code, with steps from PET-MAD (96 atoms): 171 s on 8 vCPUs (AMD EPYC).", "PBEsol relaxations and responses to fields and strains, for 3 phases, in our DFT code (96 atoms): 6,856 s on 16 vCPUs (Intel Xeon).", "the phases relaxed again in LDA, in our DFT code, with steps from PET-MAD (96 atoms): 244 s on 8 vCPUs (AMD EPYC).", "LDA relaxations and responses to fields and strains, for 3 phases, in our DFT code (96 atoms): 1,277 s on 16 vCPUs (AMD EPYC).", "HSE06 relaxations and responses to fields and strains, for 3 phases, in our DFT code (96 atoms): 571 s on one H100."]}